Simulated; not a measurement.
{"material": "amorphous Nb₅₉Ti₁₈Ba₁₃Si₁₀ oxide", "family": "optical oxide films and glasses", "design": {"base": "Nb", "second": "Ba", "second_percent": 13, "third": "Si", "third_percent": 10, "fourth": "Ti", "fourth_percent": 18}, "nominal_atomic_percent": {"Ba": 4.11, "Nb": 18.64, "O": 68.4, "Si": 3.16, "Ti": 5.69}, "method": "The learned potential PET-MAD-S 1.6 cooled 6 melts of about 99 atoms (starting temperature 3300 to 3700 K) at 72 to 82 K/ps, with its pressure corrected to DFT's, to 45% of their starting temperature, and then to 300 K in a few ps. r²SCAN+rVV10 then relaxed each glass's atoms and volume at 0 K. Springs kept the hot anions from pairing. So fast a quench leaves more disorder than a real glass has, and the composition may really crystallise or unmix. VASP then calculated the cells in r²SCAN+rVV10 at one k-point, without spin. A cell counts as relaxed if no force is over 0.15 eV/Å. A learned potential proposes how the ions follow a strain or a field, and directions in which it slides are pinned. That can leave one cell's modulus a fifth too high. The moduli are Voigt's averages, an upper bound. Neighbours are counted within 1.32 times the cation's usual distance to its three nearest anions, and their means are over the cations. The mean bond length averages each kind of bond's median. The formation energy is from the elements' crystals and molecules, whose runs had their own cutoff and k-meshes, with no correction. The electrons' responses are plain r²SCAN's. The spectrum is of independent electrons on a finer mesh, with the empty bands raised by HSE06's shift. Tauc's line is fitted where α is 30,000 to 200,000 per cm, and no gap is given where it ends well below the cells' lowest transitions. The index is at 633 nm, from ε∞ in a finite field, with that spectrum's dispersion.", "check_against_measurements": {"summary": "Against measurements on dense films and bulk glasses of oxides and oxynitrides, this method's mean error, and its root-mean-square error in a change, were: density 1% low and 5% (45 cases); Young's modulus 18% low and 21% (29 cases); index 1% high and 3% (34 cases); dielectric constant κ 3% low and 37% (76 cases); Tauc gap 13% low and 23% (31 cases, and 1 with no value). Over amorphous materials of all sorts, they were 1% high and 2% for 50 bond lengths, and 1% high and 13% for 53 coordination numbers. No formation energy or thermal conductivity was compared.", "properties": {"density": {"bar": "met", "least_change_taken_as_resolved": "12%"}, "Young's modulus": {"bar": "missed, with an error in a change of 21% (23% among films), against a bar of 11% and 64% for predicting no change", "least_change_taken_as_resolved": "26%"}, "refractive index": {"bar": "missed, with an error in a change of 4.1% among films, against a bar of 3.5% and 19% for predicting no change", "least_change_taken_as_resolved": "7%"}, "dielectric constant κ": {"bar": "missed, with an error in a change of 37% (45% among films), against a bar of 15% and 90% for predicting no change", "least_change_taken_as_resolved": "57%"}, "Tauc gap": {"bar": "missed, with an error in a change of 23%, against a bar of 9% and 39% for predicting no change", "least_change_taken_as_resolved": "26%"}, "mean bond length": {"bar": "missed, with an error in a change of 2.7% among films, against a bar of 2% and 22% for predicting no change", "least_change_taken_as_resolved": "4%"}, "mean coordination number": {"bar": "missed, with an error in a change of 13% (15% among films), against a bar of 10% and 69% for predicting no change", "least_change_taken_as_resolved": "17%"}}}, "density_g_per_cm3": {"mean": 4.312, "standard_error": 0.07, "cells": 6}, "youngs_modulus_gpa": {"mean": 72.867, "standard_error": 5.34, "cells": 6}, "refractive_index": {"mean": 2.098, "standard_error": 0.025, "cells": 4}, "static_dielectric_constant": {"mean": 23.231, "standard_error": 1.117, "cells": 4}, "tauc_gap_ev": {"mean": 4.242, "standard_error": 0.02, "cells": 4}, "mean_coordination": {"mean": 5.733, "standard_error": 0.071, "cells": 6}, "mean_bond_length_angstrom": {"mean": 2.086, "standard_error": 0.013, "cells": 6}, "formation_energy_ev_per_atom": {"mean": -3.014, "standard_error": 0.004, "cells": 6}, "reuss_lower_bound_on_youngs_modulus_gpa": 62.748, "neighbours": {"Ba": {"O": {"number": 8.042, "median_distance_angstrom": 2.806}}, "Nb": {"O": {"number": 5.7, "median_distance_angstrom": 1.972}}, "O": {"Ba": {"number": 0.477, "median_distance_angstrom": 2.806}, "Nb": {"number": 1.548, "median_distance_angstrom": 1.972}, "Si": {"number": 0.188, "median_distance_angstrom": 1.624}, "Ti": {"number": 0.435, "median_distance_angstrom": 1.902}}, "Si": {"O": {"number": 4.0, "median_distance_angstrom": 1.624}}, "Ti": {"O": {"number": 5.176, "median_distance_angstrom": 1.902}}}, "spectrum": {"note": "Near and below the gap it includes the defect states that so fast a quench leaves.", "photon_energy_ev": [3.2, 3.7, 4.2, 4.7, 5.2, 5.7, 6.2, 6.7, 7.2], "epsilon_2": [0.0, 0.0, 0.014, 0.78, 2.894, 4.51, 5.064, 5.113, 4.74]}, "notes_on_the_results": {"remarks": ["HSE06's highest filled and lowest empty levels at Γ, which may be a defect's, lie 4.47, 4.21, 4.20, 4.23 eV apart in the cells. It puts the six levels on each side of the gap 1.11 eV further apart, on average, than r²SCAN does.", "Tauc's line is fitted to the cells' mean r²SCAN spectrum of independent electrons, raised by that much, where α is 30,000 to 200,000 cm⁻¹. α first reaches 10,000 cm⁻¹ at 4.40 eV and 100,000 cm⁻¹ at 4.80 eV.", "The cells' own indices are 2.126, 2.151, 2.044, 2.068, and those cells' mean density is 4.343 g/cm³."]}, "run_times": ["melt and quench on the learned potential PET-MAD-S 1.6 (with VASP's single points, to correct its pressure), 6 runs (98 to 102 atoms): 3,713 to 7,793 s each on 4 vCPUs (AMD EPYC, Intel Xeon).", "r²SCAN+rVV10 relaxation in VASP, 6 runs (98 to 102 atoms): 576 to 3,390 s each on 16 vCPUs (AMD EPYC, Intel Xeon).", "r²SCAN response to a field in VASP, 4 runs (98 to 102 atoms): 2,427 to 4,441 s each on 16 vCPUs (AMD EPYC).", "r²SCAN+rVV10 force constants in VASP, 4 runs (98 to 102 atoms): 614 to 1,068 s each on 16 vCPUs (AMD EPYC, Intel Xeon).", "r²SCAN+rVV10 elastic constants in VASP, 6 runs (98 to 102 atoms): 1,057 to 2,023 s each on 16 vCPUs (AMD EPYC, Intel Xeon).", "HSE06 levels in VASP, 4 runs (98 to 102 atoms): 369 to 561 s each on 16 vCPUs (AMD EPYC).", "r²SCAN optical spectrum in VASP, 4 runs (98 to 102 atoms): 1,080 to 1,380 s each on 16 vCPUs (AMD EPYC).", "r²SCAN response to a field in VASP (again, by damped steps, as the Born charges had missed their sum rule) (98 atoms): 4,121 s on 16 vCPUs (Intel Xeon)."]}